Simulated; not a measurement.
{"formula": "Mn3Ti3Te2O16", "space_group": "Cm", "property": "relaxed structure and formation energy", "method": {"name": "r²SCAN+U (U = 1.7 eV on Mn and 1.4 eV on Ti)", "program": "dft", "known_error": "On oxides and halides with a U in our tests, it missed measured formation enthalpies by 0.03 eV per atom and volumes by 1% on average. Its competing phases and elements may have used any of our builds. Put on one zero, their energies agreed within 0.13 meV per atom in nine of ten, but about one magnetic run in fifty ended in another state."}, "notes": ["A learned potential took the relaxation's first steps, and DFT finished it. No distortion of lower symmetry was looked for, except any that an order of spins or orbitals brings, so the crystal may be unstable against one.", "The values with spin–orbit coupling rest on a further run, with no atom moved and the spins started along c. All the others leave it out.", "The hull is built from a list of measured and predicted phases of these elements, in the same method. Most of those were relaxed by a learned potential and then loosely by DFT, which in a few left the potential's cell as it was.", "The energies of the metals with a U, and of O₂, F₂ and Cl₂, each have a shift that is fitted to measured formation enthalpies.", "A label such as Mn1 counts that element's sites, in the structure's order.", "The formation energy is relative to Mn's fitted energy, Ti's fitted energy, trigonal Te and O₂'s fitted energy.", "In our tests on oxides, the gap in r²SCAN with a U missed measured ones by 0.5 eV on average, and was about as often too wide as too narrow.", "r²SCAN+U can choose the wrong magnetic order, or give one to a crystal that really has none."], "caution": "Some of these results are doubtful; see the notes after them.", "values": {"formation_energy_eV_per_atom": -2.139, "energy_above_hull_meV_per_atom": 110, "band_gap_eV": 0.61, "gap_is_direct": false, "least_direct_gap_eV": 0.66, "density_g_per_cm3": 4.69, "volume_Å3_per_atom": 12.09, "magnetic_order": "ferrimagnetic", "kind_of_order_is_decided_in_this_method": false, "net_moment_μB_per_formula_unit": 5.0, "formation_energy_with_spin_orbit_eV_per_atom": -2.133, "band_gap_with_spin_orbit_eV": 0.61, "dimensions_of_bonding": 3, "is_polar": true, "nearest_neighbours_Å": {"Ti–O": 1.88, "Te–O": 1.89, "Mn–O": 1.9}, "neighbours": {"Mn1": "6 O at 2.06 to 2.21 Å [MnO₆ octahedron, angles 73 to 106°]", "Mn2": "6 O (4 at 1.90 to 1.99 and 2 at 2.25 to 2.27 Å) [MnO₆ octahedron, uneven bonds, angles 76 to 103°]", "Ti1 and Ti2": "6 O at 1.88 to 2.07 Å [TiO₆ octahedron, angles 77 to 107°]", "Te1 and Te2": "6 O at 1.89 to 1.99 Å [TeO₆ octahedron, angles 80 to 95°]", "O1 and O6": "1 Te at 1.93 to 1.99 Å and 2 Mn at 1.99 Å", "O2 and O5": "1 Ti at 1.91 to 2.02 Å and 2 Mn at 1.90 to 1.93 Å", "O3 and O8": "2 Ti at 1.88 to 1.89 Å and 1 Mn at 2.06 to 2.16 Å", "O4 and O7": "1 Te at 1.97 to 1.99 Å and 2 Ti at 2.04 to 2.07 Å", "O9, O10, O11 and O12": "1 Te at 1.89 to 1.93 Å, 1 Ti at 1.96 to 2.04 Å and 1 Mn at 2.12 to 2.27 Å"}, "shortest_distances_of_other_pairs_Å": {"Mn–Mn": 2.91, "Ti–Ti": 2.95, "Mn–Ti": 3.0}, "lowest_mixture_of_other_formulas": [{"formula": "Mn2TeO6", "space_group": "P312", "share_of_atoms": 0.562, "formation_energy_eV_per_atom": -1.665, "structure_is_from": "our own calculations"}, {"formula": "TiO2", "space_group": "I4_1/amd", "share_of_atoms": 0.354, "formation_energy_eV_per_atom": -3.301, "structure_is_from": "the Materials Project"}, {"formula": "TiTe3O8", "space_group": "Ia-3", "share_of_atoms": 0.083, "formation_energy_eV_per_atom": -1.714, "structure_is_from": "the Materials Project"}], "energy_above_that_mixture_meV_per_atom": 110}, "structure": {"cell": {"a": 10.708, "b": 5.922, "c": 9.16, "beta": 92.87}, "sites": [["Mn", "2a", 0, 0, 0], ["Mn", "4b", 0.0776, 0.2544, 0.4951], ["Ti", "2a", 0.3291, 0, 0.5078], ["Ti", "4b", 0.2554, 0.2511, -0.0019], ["Te", "2a", 0.5016, 0, 0.7784], ["Te", "2a", 0.835, 0, 0.2799], ["O", "2a", -0.0052, 0, 0.3863], ["O", "2a", 0.1651, 0, 0.5818], ["O", "2a", 0.1813, 0, 0.0856], ["O", "2a", 0.3525, 0, 0.9006], ["O", "2a", 0.4906, 0, 0.4034], ["O", "2a", 0.6328, 0, 0.6325], ["O", "2a", 0.6935, 0, 0.1349], ["O", "2a", 0.8156, 0, 0.8937], ["O", "4b", 0.0848, 0.2693, 0.8887], ["O", "4b", 0.2649, 0.2675, 0.3955], ["O", "4b", 0.3941, 0.2787, 0.1442], ["O", "4b", 0.4166, 0.2104, 0.646]], "relaxed_in": "r²SCAN+U (U = 1.7 eV on Mn and 1.4 eV on Ti)", "before_relaxation": {"source": "a calculated one from the Materials Project", "space_group": "Cm", "cell": {"a": 10.806, "b": 6.015, "c": 9.286, "beta": 92.84}, "sites": [["Mn", "2a", 0, 0, 0], ["Mn", "4b", 0.085, 0.2535, 0.5016], ["Ti", "2a", 0.3358, 0, 0.5118], ["Ti", "4b", 0.2573, 0.2507, 0.0043], ["Te", "2a", 0.5045, 0, 0.7843], ["Te", "2a", 0.8399, 0, 0.2847], ["O", "2a", 0.0016, 0, 0.3893], ["O", "2a", 0.1729, 0, 0.5876], ["O", "2a", 0.1817, 0, 0.0886], ["O", "2a", 0.3527, 0, 0.9052], ["O", "2a", 0.4985, 0, 0.4101], ["O", "2a", 0.6385, 0, 0.6423], ["O", "2a", 0.6954, 0, 0.1431], ["O", "2a", 0.815, 0, 0.8999], ["O", "4b", 0.0867, 0.2689, 0.897], ["O", "4b", 0.2712, 0.2654, 0.4014], ["O", "4b", 0.3972, 0.2792, 0.1475], ["O", "4b", 0.42, 0.2107, 0.6498]]}}, "notes_on_the_results": {"notes": ["Through its 6 O, Mn1 shares edges with 4 Ti and 1 Te, and corners with 2 Te. Through its 6 O, Mn2 shares edges with 2 Mn, 2 Ti and 1 Te, and corners with 2 Te. Through its 6 O, Ti1 shares edges with 4 Mn and 1 Te, and corners with 2 Te. Through its 6 O, Ti2 shares edges with 2 Mn, 2 Ti and 1 Te, and corners with 2 Te. Through its 6 O, Te1 shares edges with 2 Mn and 1 Ti, and corners with 2 Mn and 4 Ti. Through its 6 O, Te2 shares edges with 1 Mn and 2 Ti, and corners with 4 Mn and 2 Ti.", "The TiO₂ in the mixture lies 8 meV per atom below its usual form, which is in space group P4_2/mnm (COD 9001681).", "No other structure of this formula was found to lie lower.", "The magnetic order is undecided, since most of the net moment is that of Mn spins, alone or in chains or layers, on which the other spins' couplings largely cancel, and no order was obtained that differs only in that these alternate.", "Occupations of the d shells' natural orbitals, out of 1 for each spin, with U = 1.7 eV on Mn and 1.4 eV on Ti: Mn1, majority 0.99 × 3, 0.98, 0.97 and minority 0.11, 0.09, 0.04, 0.03 × 2; Mn2, majority 1.00, 0.99 × 2, 0.98, 0.46 and minority 0.25, 0.14, 0.09, 0.07, 0.05; Ti1, 0.30, 0.29, 0.18, 0.15, 0.14 in both spins; Ti2, majority 0.31, 0.27, 0.21, 0.17, 0.14 and minority 0.31, 0.26, 0.19, 0.16, 0.14.", "The electrons with a U may settle in several states, and this is the lowest that a search found in this cell.", "The band gap is indirect, from the zone-boundary point k = (0.5, 0.5, 0) to a point near k = (0, 0.29, 0.13). Both edges of the gap belong to the majority spin. The least direct gap within one spin lies at the zone-boundary point k = (0.5, 0.5, −0.5). Here k is in the reciprocal axes of the conventional cell."]}, "run_times": {"relaxation_and_ground_state": ["The learned potential PET-OMat, first guess at the structure, which DFT may not use (24 atoms): 13 s on 4 vCPUs (AMD EPYC).", "r²SCAN+U single point, 4 runs (24 atoms, spin-polarised): from 23 s (18 k-points, light settings) to 45 s (36 k-points) on 4 vCPUs (AMD EPYC), summing to 2.2 min.", "r²SCAN+U single point, 19 runs (spin-polarised): from 14 s (24 atoms, 72 k-points, light settings) to 1.7 min (48 atoms, 64 k-points) on 16 vCPUs, summing to 11 min.", "r²SCAN+U search for the lowest filling of the orbitals, 2 runs (24 atoms, spin-polarised, light settings): 30 s (12 k-points) and 1.7 min (15 k-points) on 4 vCPUs (AMD EPYC).", "r²SCAN+U relaxation, 3 runs (spin-polarised, 7 steps): from 45 s (24 atoms, 60 k-points) to 2.4 min (48 atoms, 36 k-points) on 16 vCPUs (AMD EPYC), summing to 4.3 min.", "r²SCAN+U single point with band energies, 3 runs (24 atoms, spin-polarised): from 25 s (48 k-points, bands at 18 k-points) to 2.1 min (128 k-points, bands at 260 k-points) on 16 vCPUs (AMD EPYC), summing to 4.2 min.", "r²SCAN+U+SOC single point with band energies (24 atoms, 48 k-points, bands at 18 k-points): 80 s on 16 vCPUs (AMD EPYC).", "Together these used 5.8 vCPU-hours."]}}